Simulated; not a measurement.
{"material": "amorphous Hf₀.₅Si₀.₅O₁.₄₅N₀.₃₆ on 4H-SiC", "family": "amorphous insulators on GaN and silicon carbide", "design": {"channel": "4H-SiC", "host": "Si", "guest": "Hf", "share": 0.5, "nitrogen": 0.2}, "what": "one cell of amorphous Hf₀.₅Si₀.₅O₁.₄₅N₀.₃₆", "formula": "Hf19N14O55Si19", "method": "Quenched from the melt with the learned potential PET-MAD, which also gave the vibrations, and relaxed with its cell in r²SCAN (our DFT code). The gap with vibrations is from one snapshot, so its difference from the gap at rest is noisy. A gap is at Γ. It passes over one filled level for every 20 anions, and up to as many empty ones that are spread over fewer than ten atoms. The optical permittivity is from r²SCAN in VASP.", "check_against_measurements": {"summary": "Barriers for holes were compared with 18 photoemission values from three groups, mostly of simple oxides on GaN. A change of insulator within one group's values was 0.63 eV off, against 1.03 eV for predicting no change, but among the metal oxides alone it was hardly better than predicting no change. Barriers for electrons failed the same check (1.6 eV off, no better than no change), and oxynitrides, the interface's own dipole and the other properties are unchecked.", "properties": {"barrier for holes": {"bar": "missed, with an error in a change of 0.63 eV, where 0.5 was allowed and predicting no change gives 1.03", "least_change_taken_as_resolved": "0.65 eV"}}, "failed": {"barrier for electrons": "an error in a change of 1.63 eV, against a bar of 0.50 and 1.60 for predicting no change"}}, "known_limit": "Against 12 measured cases on GaN and SiC, ten of this method's conduction edges were within about 0.8 eV, as often high as low. MgO's was about 3 eV too low, and that of an oxide of Al and Ti 1.5 eV too high. So a change in the barrier for electrons between insulators was no better than predicting none.", "caveats": ["By our own rule, a cell is partly crystallised if its cations' strongest Bragg peak is over half a perfect crystal's. Glassy ones have 0.15 to 0.4 of it, and some lie between.", "The hybrid's gaps of these glasses can miss those of real films by about 2 eV either way. Silica's is 9.9 eV against a measured 8.9 (Afanas'ev and Stesmans, 2000), and MgO's barriers on GaN are 2.3 eV for holes and 0.1 for electrons, against a measured 1.2 and 2.8 (Supardan and colleagues, 2019)."], "quench_ps": 13.8, "partly_crystallised": false, "density_g_cm3": 5.867, "optical_permittivity_zz": 3.532, "gap_ev": {"r2scan": 4.315, "hse06": 4.994, "dielectric_dependent_pbe0": 6.053, "dielectric_dependent_pbe0_with_vibrations": 6.028}, "cations": {"Hf": {"anions_around": 6.211, "median_bond_angstrom": 2.121}, "Si": {"anions_around": 4.0, "median_bond_angstrom": 1.661}}, "largest_force_left_ev_angstrom": 0.036, "structure_from_learned_potential": {"lattice_angstrom": [[11.265, 0.0, 0.0], [0.0, 11.265, 0.0], [0.0, 0.0, 11.265]], "sites_fractional": [["O", 0.9858, 0.9218, 0.4597], ["O", 0.3865, 0.715, 0.8373], ["O", 0.2458, 0.5276, 0.8154], ["O", 0.4001, 0.3722, 0.7521], ["N", 0.8515, 0.6608, 0.8655], ["O", 0.6921, 0.664, 0.5553], ["Hf", 0.427, 0.3259, 0.5748], ["Hf", 0.4269, 0.7607, 0.0221], ["Si", 0.3079, 0.9906, 0.3262], ["Hf", 0.2081, 0.3679, 0.7564], ["Hf", 0.0925, 0.8857, 0.3313], ["Hf", 0.7425, 0.6883, 0.0178], ["Si", 0.2076, 0.3635, 0.2668], ["N", 0.2309, 0.311, 0.9399], ["O", 0.8006, 0.8548, 0.0488], ["O", 0.4175, 0.6716, 0.195], ["Hf", 0.2004, 0.584, 0.505], ["O", 0.7571, 0.1806, 0.4044], ["O", 0.9656, 0.903, 0.213], ["Si", 0.0905, 0.6054, 0.2521], ["O", 0.7387, 0.3022, 0.097], ["O", 0.1222, 0.7517, 0.8427], ["Si", 0.683, 0.4012, 0.0006], ["Hf", 0.4508, 0.4936, 0.1393], ["O", 0.527, 0.265, 0.4072], ["O", 0.0959, 0.0353, 0.0203], ["N", 0.3293, 0.0812, 0.022], ["O", 0.1985, 0.721, 0.6183], ["N", 0.202, 0.0058, 0.2167], ["Si", 0.168, 0.8128, 0.7234], ["Si", 0.8341, 0.9366, 0.1612], ["Hf", 0.6052, 0.0969, 0.3614], ["O", 0.9595, 0.5604, 0.2231], ["Si", 0.1055, 0.3435, 0.0134], ["O", 0.5724, 0.5594, 0.7406], ["N", 0.5985, 0.117, 0.1741], ["N", 0.6558, 0.9799, 0.5045], ["O", 0.2213, 0.2679, 0.3743], ["Hf", 0.2476, 0.0652, 0.6304], ["O", 0.3491, 0.6373, 0.4202], ["O", 0.9752, 0.268, 0.0126], ["N", 0.8351, 0.5064, 0.6749], ["Si", 0.6191, 0.8167, 0.2341], ["Si", 0.1395, 0.1568, 0.4267], ["O", 0.3352, 0.3872, 0.2064], ["O", 0.5305, 0.8767, 0.1244], ["O", 0.0307, 0.1365, 0.3371], ["O", 0.72, 0.4066, 0.4367], ["Hf", 0.4411, 0.5254, 0.851], ["O", 0.3897, 0.1571, 0.5898], ["O", 0.7317, 0.3544, 0.8672], ["Hf", 0.8107, 0.7026, 0.6983], ["O", 0.4811, 0.9067, 0.8937], ["O", 0.0966, 0.9348, 0.6716], ["Si", 0.4015, 0.7314, 0.3286], ["N", 0.536, 0.7915, 0.358], ["O", 0.7227, 0.9174, 0.2604], ["O", 0.6717, 0.0928, 0.7209], ["O", 0.2861, 0.905, 0.7493], ["N", 0.1054, 0.3221, 0.1658], ["O", 0.8867, 0.335, 0.2928], ["Hf", 0.6621, 0.4909, 0.6099], ["N", 0.2163, 0.0216, 0.4437], ["O", 0.7119, 0.8558, 0.6906], ["O", 0.2705, 0.8501, 0.0339], ["O", 0.5156, 0.4705, 0.4875], ["O", 0.8723, 0.0116, 0.6395], ["Hf", 0.0242, 0.1324, 0.1525], ["Si", 0.3114, 0.1838, 0.9137], ["Si", 0.8263, 0.3019, 0.4159], ["Si", 0.7205, 0.1562, 0.0963], ["N", 0.8466, 0.0851, 0.1335], ["O", 0.5779, 0.4515, 0.2534], ["Hf", 0.5939, 0.8142, 0.5304], ["Si", 0.2229, 0.9846, 0.0678], ["O", 0.1029, 0.7038, 0.3589], ["Hf", 0.5112, 0.0456, 0.0286], ["O", 0.2682, 0.4279, 0.5778], ["Hf", 0.9133, 0.4117, 0.1419], ["O", 0.5748, 0.6717, 0.9684], ["O", 0.4699, 0.8366, 0.6491], ["O", 0.681, 0.6982, 0.1873], ["Hf", 0.169, 0.623, 0.9563], ["O", 0.9479, 0.7793, 0.6347], ["O", 0.3473, 0.5845, 0.0082], ["Hf", 0.6122, 0.227, 0.8053], ["O", 0.1516, 0.6518, 0.1328], ["N", 0.0474, 0.4819, 0.9723], ["O", 0.0373, 0.5225, 0.536], ["O", 0.0267, 0.3919, 0.7316], ["O", 0.9098, 0.3224, 0.531], ["O", 0.4583, 0.1826, 0.8853], ["O", 0.3043, 0.8413, 0.3261], ["Si", 0.5833, 0.3963, 0.3818], ["O", 0.2459, 0.1653, 0.782], ["O", 0.1667, 0.4957, 0.3223], ["O", 0.4375, 0.0401, 0.335], ["Si", 0.9697, 0.9161, 0.5985], ["Si", 0.7278, 0.9936, 0.6353], ["Hf", 0.8876, 0.4868, 0.8645], ["N", 0.7891, 0.5044, 0.031], ["N", 0.5358, 0.4259, 0.9894], ["O", 0.5977, 0.3216, 0.6503], ["Si", 0.4177, 0.8431, 0.7798], ["O", 0.6677, 0.1276, 0.9593], ["O", 0.128, 0.1839, 0.57], ["Si", 0.9539, 0.4355, 0.6104]]}, "structure_after_r2scan": {"lattice_angstrom": [[11.279, 0.277, -0.184], [0.277, 11.079, -0.074], [-0.184, -0.074, 11.338]], "sites_fractional": [["O", 0.9882, 0.9323, 0.4623], ["O", 0.3837, 0.7125, 0.8346], ["O", 0.2463, 0.5208, 0.816], ["O", 0.4138, 0.3572, 0.7551], ["N", 0.844, 0.6591, 0.8625], ["O", 0.6866, 0.6639, 0.5632], ["Hf", 0.4348, 0.323, 0.5705], ["Hf", 0.4264, 0.7581, 0.0255], ["Si", 0.3093, 0.9929, 0.322], ["Hf", 0.2138, 0.3589, 0.7499], ["Hf", 0.0953, 0.8925, 0.3368], ["Hf", 0.7387, 0.6906, 0.0129], ["Si", 0.2106, 0.3611, 0.2642], ["N", 0.2252, 0.3094, 0.9387], ["O", 0.7954, 0.857, 0.0525], ["O", 0.4212, 0.6637, 0.196], ["Hf", 0.2023, 0.5871, 0.5036], ["O", 0.7617, 0.176, 0.398], ["O", 0.9659, 0.8971, 0.2179], ["Si", 0.0921, 0.6098, 0.2508], ["O", 0.739, 0.3058, 0.0975], ["O", 0.1184, 0.7547, 0.8386], ["Si", 0.6852, 0.4021, 0.9959], ["Hf", 0.4469, 0.4826, 0.1357], ["O", 0.5288, 0.2645, 0.4058], ["O", 0.0902, 0.0381, 0.0181], ["N", 0.3258, 0.0729, 0.0242], ["O", 0.1999, 0.7258, 0.6183], ["N", 0.1967, 0.0103, 0.215], ["Si", 0.165, 0.8178, 0.7247], ["Si", 0.833, 0.9368, 0.1659], ["Hf", 0.6088, 0.0944, 0.3568], ["O", 0.9611, 0.5667, 0.2235], ["Si", 0.1011, 0.3469, 0.0108], ["O", 0.5648, 0.5537, 0.7392], ["N", 0.6, 0.1201, 0.1724], ["N", 0.649, 0.9828, 0.507], ["O", 0.227, 0.2685, 0.3742], ["Hf", 0.258, 0.0614, 0.6296], ["O", 0.3505, 0.6403, 0.4221], ["O", 0.969, 0.279, 0.0099], ["N", 0.8399, 0.5027, 0.6723], ["Si", 0.6227, 0.8128, 0.2375], ["Si", 0.1455, 0.1632, 0.4287], ["O", 0.3356, 0.3787, 0.2034], ["O", 0.5293, 0.8737, 0.1283], ["O", 0.0346, 0.1422, 0.3394], ["O", 0.721, 0.4035, 0.4387], ["Hf", 0.4389, 0.5232, 0.8483], ["O", 0.3948, 0.1544, 0.594], ["O", 0.7291, 0.353, 0.8633], ["Hf", 0.8165, 0.7039, 0.6937], ["O", 0.4812, 0.9012, 0.8978], ["O", 0.0931, 0.9437, 0.6721], ["Si", 0.4063, 0.7267, 0.3285], ["N", 0.5407, 0.7863, 0.3584], ["O", 0.7229, 0.9174, 0.2646], ["O", 0.6556, 0.0948, 0.728], ["O", 0.2818, 0.9067, 0.7554], ["N", 0.1052, 0.3222, 0.1634], ["O", 0.8843, 0.3351, 0.2903], ["Hf", 0.6624, 0.4882, 0.6139], ["N", 0.2237, 0.0229, 0.443], ["O", 0.7101, 0.8592, 0.6912], ["O", 0.2636, 0.8434, 0.032], ["O", 0.5164, 0.4727, 0.4874], ["O", 0.8625, 0.0196, 0.6409], ["Hf", 0.024, 0.1349, 0.1538], ["Si", 0.306, 0.1777, 0.9183], ["Si", 0.8302, 0.2973, 0.4122], ["Si", 0.7179, 0.1596, 0.0966], ["N", 0.8469, 0.0859, 0.1373], ["O", 0.5752, 0.4479, 0.2541], ["Hf", 0.5878, 0.8183, 0.5341], ["Si", 0.2184, 0.9825, 0.0674], ["O", 0.1049, 0.7076, 0.3607], ["Hf", 0.512, 0.0455, 0.0287], ["O", 0.2784, 0.4312, 0.5805], ["Hf", 0.911, 0.4167, 0.1452], ["O", 0.5718, 0.6654, 0.9666], ["O", 0.4644, 0.8461, 0.6522], ["O", 0.689, 0.6944, 0.1857], ["Hf", 0.1675, 0.6249, 0.9552], ["O", 0.9474, 0.7859, 0.6327], ["O", 0.3472, 0.5843, 0.0068], ["Hf", 0.5941, 0.2368, 0.8103], ["O", 0.1517, 0.6513, 0.1334], ["N", 0.0469, 0.4896, 0.9696], ["O", 0.0443, 0.5211, 0.5405], ["O", 0.0346, 0.3851, 0.7294], ["O", 0.9204, 0.3194, 0.5238], ["O", 0.4516, 0.1764, 0.8964], ["O", 0.3074, 0.8414, 0.3191], ["Si", 0.584, 0.3961, 0.3832], ["O", 0.2485, 0.1615, 0.7813], ["O", 0.1707, 0.4963, 0.3217], ["O", 0.4379, 0.0417, 0.3273], ["Si", 0.9656, 0.9249, 0.5987], ["Si", 0.7193, 0.9996, 0.6401], ["Hf", 0.8871, 0.4815, 0.8629], ["N", 0.7882, 0.5057, 0.0266], ["N", 0.5354, 0.4181, 0.9849], ["O", 0.6031, 0.3183, 0.6467], ["Si", 0.4161, 0.8411, 0.7826], ["O", 0.6627, 0.132, 0.9608], ["O", 0.1399, 0.1933, 0.5711], ["Si", 0.9607, 0.4326, 0.6079]]}, "run_times": ["r²SCAN and HSE06 on the channel's crystal in our DFT code (8 atoms): 8 s on 16 vCPUs (Intel Xeon).", "melt, quench and vibrations of the glass with PET-MAD, 6 runs (107 atoms): 2,197 to 2,683 s each on 4 vCPUs (AMD EPYC).", "r²SCAN relaxation of the glass in our DFT code, 6 runs (107 atoms): 166 to 1,080 s each on 16 vCPUs (AMD EPYC, Intel Xeon).", "levels of the glass in our DFT code, once with HSE06 and twice with dielectric-dependent PBE0, 6 runs (107 atoms): 377 to 903 s each on 16 vCPUs (AMD EPYC, Intel Xeon).", "melt and quench of the insulator on the channel with PET-MAD, 10 runs (286 atoms): 690 to 2,000 s each on 16 vCPUs (AMD EPYC, Intel Xeon).", "r²SCAN relaxation of the stack in our DFT code, 10 runs (382 atoms): 276 to 646 s each on 16 vCPUs (AMD EPYC, Intel Xeon)."]}